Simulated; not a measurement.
{"formula": "AuSnP2", "space_group": "C2/m", "property": "electric field gradients and quadrupole couplings", "method": {"name": "r²SCAN", "program": "dft", "known_error": "These runs use's own PAW data, which differ from the ground state's."}, "notes": ["The gradients are for atoms at rest. Vzz is the tensor's principal value of largest size. A coupling is the size of eQVzz/h, for the isotope's tabulated quadrupole moment Q (Stone, IAEA, INDC(NDS)-0833, 2021).", "Spin–orbit coupling is left out, which can move the gradients at and beside Au and Sn. In our tests it moved some heavy elements' by next to nothing, and Bi's in Bi₂Se₃ by over half."], "caution": "Some of these results are doubtful; see the notes after them.", "values": {"sites": {"Au": {"Vzz_1e21_V_per_m2": -30.0, "asymmetry": 0.43, "Vzz_axis": "towards a neighbouring P", "isotope": "197Au", "quadrupole_coupling_size_MHz": 397, "highest_NQR_line_MHz": 205}, "Sn": {"Vzz_1e21_V_per_m2": 10.4, "asymmetry": 0.51}, "P": {"Vzz_1e21_V_per_m2": -5.08, "asymmetry": 0.87}}}, "structure": {"cell": {"a": 11.069, "b": 3.315, "c": 4.892, "beta": 111.22}, "sites": [["Au", "2a", 0, 0, 0], ["Sn", "2d", 0, 0.5, 0.5], ["P", "4i", 0.2336, 0, 0.1336]], "relaxed_in": "r²SCAN", "starting_structure": "a calculated one from the Alexandria database"}, "ground_state": {"method": "r²SCAN", "program": "dft", "energy_above_hull_meV_per_atom": 30, "magnetic_order": "none"}, "notes_on_the_results": {"notes": ["By Löwdin's projections in the DFT code, Au's d orbitals hold 9.55 electrons, and dxy + dx²−y² − (dxz + dyz)/2 − dz² is +0.14, with z along the axis of Vzz. These counts move charge from anions to cations, so they compare only between sites with like neighbours, and to about 0.03 electron. A positive imbalance makes Vzz more positive, but uneven p orbitals, which aren't counted, often outweigh it.", "The gradient at Au is less sure than the known error says. Those of linear gold(I) were 11 to 38% too small, and those of square-planar gold(III) up to 1.9 mm/s off, most of all where the measured one is near zero.", "At Sn and P, a coarser mesh of k-points may change the gradient by up to a quarter, or by 0.04 × 10²¹ V/m² where it is small.", "Where the asymmetry is near 1, Vzz's sign and axis say little."]}, "run_times": {"this_property": ["r²SCAN single point with electric field gradients (4 atoms, 13,915 k-points): 56 s on 16 vCPUs (Intel Xeon).", "r²SCAN single point with electric field gradients on a coarser k-mesh as a check (4 atoms, 5,184 k-points): 1.8 min on 4 vCPUs (Intel Xeon).", "r²SCAN single point (4 atoms, 2,880 k-points): 13 s on 16 vCPUs (AMD EPYC).", "Together these used 26 vCPU-minutes."]}}